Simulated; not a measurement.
{"formula": "Na2NpTe3", "space_group": "C2/m", "property": "altermagnetism and spin splitting", "method": {"name": "r²SCAN+rVV10", "program": "dft", "known_error": "Its classing of a given order agreed with a second analysis for all 137 antiferromagnets in our tests, so it is as sure as the calculated order and structure."}, "notes": ["These values belong to the calculated collinear order, which may well not be the real one, and another order would have others.", "In the calculated order, spins are opposed in half of the Np–Np pairs at 4.46 Å and in all at 4.49 Å. The real crystal's pattern can be another.", "The values leave out spin–orbit coupling.", "The remaining notes are on the crystal's structure and ground state.", "A partly filled 5f shell has several states in r²SCAN, and a calculation can end in one that is up to 0.1 eV per atom above the lowest, with another gap and another ranking of the magnetic orders.", "The moments on neptunium are the spins alone, without the orbital moment, which opposes the spin and is usually as large or larger. The real moments on neptunium, and their order, may be quite different, or they may vanish.", "With moments on an open 5f shell, the gap in r²SCAN+rVV10 was typically one to two thirds of HSE06's in our tests, both without spin–orbit coupling, which may narrow them.", "r²SCAN+rVV10 can choose the wrong magnetic order, or give one to a crystal that really has none."], "values": {"is_altermagnet": false, "largest_spin_moment_within_a_sphere_μB": 3.28}, "structure": {"cell": {"a": 7.744, "b": 13.41, "c": 7.784, "beta": 109.37}, "sites": [["Na", "2a", 0, 0, 0], ["Na", "2d", 0, 0.5, 0.5], ["Na", "4g", 0, 0.3395, 0], ["Np", "4h", 0, 0.1674, 0.5], ["Te", "4i", 0.2292, 0, 0.7359], ["Te", "8j", 0.2457, 0.1751, 0.2636]], "relaxed_in": "r²SCAN+rVV10", "starting_structure": "a calculated one from the Alexandria database"}, "ground_state": {"method": "r²SCAN+rVV10", "program": "dft", "energy_above_hull_meV_per_atom": 10, "magnetic_order": "antiferromagnetic"}, "notes_on_the_results": {"notes": ["It isn't an altermagnet, since a translation takes one spin's atoms to the other's, which makes the two spins' bands the same at every k-point. None of the orders that were searched is one."]}}